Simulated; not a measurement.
{"formula": "Tl2HgSn3Br8", "space_group": "R3m", "property": "Mössbauer parameters", "of": {"nucleus": "119Sn"}, "method": {"name": "r²SCAN+rVV10", "program": "dft", "known_error": "In our tests its isomer shifts missed 27 measured ones by 0.12 mm/s on average, and its splittings were typically a quarter off, and too large for tin(II)."}, "notes": ["The parameters are for atoms at rest. Velocities are for the γ ray of 23.87 keV. The splitting has the sign of eQVzz, for the excited level's tabulated quadrupole moment Q of −132 mb (Stone, IAEA, INDC(NDS)-0833, 2021).", "The isomer shift is against CaSnO₃ or SnO₂, from the density at the nucleus by a straight line that is fitted to the measured shifts of 27 sites. How well it ranks similar crystals hasn't been tested.", "Spin–orbit coupling is left out, which can move the gradients at and beside Tl, Hg and Sn. In our tests it moved some heavy elements' by next to nothing, and Bi's in Bi₂Se₃ by over half.", "The remaining notes are on the crystal's structure and ground state.", "Without spin–orbit coupling, the gap in r²SCAN+rVV10 of a halide of Tl or Pb is typically about 10% too narrow.", "With spin–orbit coupling a gap in r²SCAN+rVV10 is usually too narrow, so it needn't be nearer the real one than the gap without."], "values": {"sites": {"Sn": {"isomer_shift_mm_per_s": 4.17, "quadrupole_splitting_mm_per_s": 0.35, "Vzz_1e21_V_per_m2": -3.86, "asymmetry": 0.78, "Vzz_axis": "at 47° to its shortest bond (to Br)"}}}, "structure": {"cell": {"a": 8.393, "c": 26.849}, "sites": [["Tl", "3a", 0, 0, 0], ["Tl", "3a", 0, 0, 0.3495], ["Hg", "3a", 0, 0, 0.6374], ["Sn", "9b", 0.1661, 0.8339, 0.8239], ["Br", "3a", 0, 0, 0.2261], ["Br", "3a", 0, 0, 0.7623], ["Br", "9b", 0.1612, 0.8388, 0.0819], ["Br", "9b", 0.1739, 0.8261, 0.5499]], "relaxed_in": "r²SCAN+rVV10", "starting_structure": "a calculated one from the Alexandria database"}, "ground_state": {"method": "r²SCAN+rVV10", "program": "dft", "energy_above_hull_meV_per_atom": 138, "magnetic_order": "none"}, "notes_on_the_results": {"notes": ["By Löwdin's projections, Sn's valence shell holds 1.96 s and 1.46 p electrons, of which the p orbital along the axis of Vzz holds 0.52 electrons, and the two across it 0.47 each on average. These counts move charge from anions to cations, so they compare only between sites with like neighbours, and to about 0.03 electron. In our tests an imbalance of under 0.2 electron followed the gradient poorly. In a few test crystals an s electron was worth about +3.6 mm/s of shift, and a p electron −0.4."]}, "run_times": {"this_property": ["r²SCAN+rVV10 single point with electric field gradients (14 atoms, 108 k-points): 20 s on 16 vCPUs (Intel Xeon).", "r²SCAN+rVV10 single point (14 atoms, 108 k-points): 35 s on 16 vCPUs (Intel Xeon).", "Together these used 15 vCPU-minutes."]}}